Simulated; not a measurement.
{"formula": "MgScSe2", "space_group": "R-3m", "property": "orbital make-up of the electronic states", "method": {"name": "r²SCAN, with Löwdin's projections of the states", "program": "our DFT code", "known_error": "In our tests on 61 crystals, our DFT code and VASP agreed within 0.05 eV on a centre and 1 point on a share nine times in ten, but another choice of orbitals often changes a share by 10 to 60% of itself, and typically moves a centre by 0.1 eV, or by 0.3 for an early metal's d and 0.7 for a metal's p."}, "notes": ["Our DFT code projects the states on free atoms' orbitals, made orthogonal by Löwdin's method, and our own script averages over energy, so counts and shares are approximate.", "A shell's centre is the mean energy of the middle 80% of its filled states, over all its element's atoms, and its marks are the means around their 10% and 90% points. Its count includes its share of the bonds, so a formally empty shell has one too.", "Energies are from the Fermi level, and states are counted down to −17 eV. A shell may have gaps between its marks, so its centre is a mean and needn't be a level. Weight in a distant band can pull a mark far out, and the centre too.", "Densities of states are of both spins, and are converged to about 5%, except beside narrow peaks and in dips. Those at the Fermi level are averaged over about 0.1 eV, so beside a steep edge they take in its tail.", "The rest of the states lies in shells that aren't named, such as most elements' outer s, or in no orbital, as between the atoms. Most metals' empty p shells aren't projected on, so their neighbours' counts and shares take in part of that weight.", "The d shell of Sc is wide enough to take in part of the neighbours' states, so its weight in the filled states and at the Fermi level can be too high.", "These states are calculated without spin–orbit coupling, which would split Se 4p."], "structure": {"cell": {"a": 3.809, "c": 19.557}, "sites": [["Mg", "3a", 0, 0, 0], ["Sc", "3b", 0, 0, 0.5], ["Se", "6c", 0, 0, 0.252]], "relaxed_in": "r²SCAN", "starting_structure": "a calculated one from the Alexandria database"}, "values": {"filled_shells": {"Sc 3d": {"electrons_per_atom": 1.9, "centre_eV": -3.08, "lower_mark_eV": null, "upper_mark_eV": -0.1}, "Se 4p": {"electrons_per_atom": 5.1, "centre_eV": -5.12, "lower_mark_eV": -6.9, "upper_mark_eV": -3.8}}, "states_at_the_fermi_level_per_eV_per_atom": 0.52, "mean_states_per_eV_per_atom_in_ranges_from_the_fermi_level": {"−1.5 to 0 eV": 0.17, "−0.3 to 0 eV": 0.45, "0 to 0.3 eV": 0.61, "0 to 1.5 eV": 0.83}, "shares_at_the_fermi_level_percent": {"Sc 3d": 82, "Se 4p": 5, "the rest": 14}, "states_at_the_fermi_level_per_eV_per_atom_of_its_element": {"Sc 3d": 1.7, "Se 4p": 0.051}}, "ground_state": {"method": "r²SCAN", "program": "our DFT code", "energy_above_hull_meV_per_atom": 95, "magnetic_order": "none"}, "notes_on_the_results": {"notes": ["Part of Sc 3d lies far down, among the s bands, which pull its lower mark down to −9.3 eV, so that isn't given as a value.", "Within 1.5 eV of the Fermi level the density of states, per eV and atom and averaged over about 0.1 eV, is highest (1.53) at the upper end of that range. Unaveraged, it is under 0.002, as in a gap or a very light band, from about −2.77 to −1.02 eV."]}, "run_times": {"this_property": ["Our DFT code, r²SCAN single point with density of states (4 atoms, 11×11×11 k-mesh, 20×20×20 k-mesh for the density of states): 19 s on 16 vCPUs (Intel Xeon)."]}}